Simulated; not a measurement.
{"formula": "HfMo2", "space_group": "Fd-3m", "property": "relaxed structure and ground state", "method": {"name": "vdW-DF2", "program": "VASP 6.6.1", "in_general": "The crystal is relaxed with density functional theory in VASP, a plane-wave PAW code, using vdW-DF2, a nonlocal van der Waals functional, with spin. DFT starts from a learned potential's guess (PET-MAD or PET-OMat) where that lies near the starting structure, and from the starting structure too where the guess goes far. A few collinear magnetic orders are tried wherever a moment survives, and the relaxation keeps the starting symmetry unless such an order lowers it. All this is at 0 K, for perfectly ordered crystals, without zero-point energy, spin–orbit coupling or a Hubbard U. VASP gives the energies, forces and stresses, and our own optimiser moves the atoms and the cell, with the stress corrected for the finite cutoff."}, "structure": {"origin_choice": 2, "cell": {"a": 7.71}, "sites": [["Hf", "8a", 0.125, 0.125, 0.125], ["Mo", "16d", 0.5, 0.5, 0.5]], "relaxed_in": "vdW-DF2", "starting_structure": "a measured one from the Crystallography Open Database", "before_relaxation": {"space_group": "Fd-3m", "origin_choice": 2, "cell": {"a": 7.545}, "sites": [["Hf", "8a", 0.125, 0.125, 0.125], ["Mo", "16d", 0.5, 0.5, 0.5]]}}, "values": {"volume_Å3_per_atom": 19.1, "density_g_per_cm3": 10.74, "formation_energy_eV_per_atom": -0.149, "band_gap_eV": 0.0, "magnetic_order": "none"}, "measured": ["Measured at an unlisted temperature: a = 7.545 Å (Rapp, Journal of the Less-Common Metals 21, 27, 1970; COD 1522747). The relaxed volume is 6.7% larger."], "notes_on_the_results": {"notes": ["Relaxed HfMo₂: space group Fd-3m, 6 atoms in the primitive cell, 19.10 Å³ per atom, 10.74 g/cm³", "Neighbours: Hf has 12 Mo at 3.20 Å and 4 Hf at 3.34 Å. Mo has 6 Mo at 2.73 Å and 6 Hf at 3.20 Å [icosahedron].", "Formation energy: −0.149 eV per atom, from hcp Hf (space group P6_3/mmc) and bcc Mo (space group Im-3m).", "Magnetism: no moments. No lower state came from starting with parallel spins.", "Band gap (vdW-DF2): none, so it is a metal. The density of states at the Fermi level, averaged over about 0.1 eV, is 0.55 per eV per atom."]}, "run_times": {"this_calculation": ["VASP, vdW-DF2 single point, 4 runs (6 atoms): from 22 s (6×6×6 k-mesh, light settings) to 74 s (6×6×6 k-mesh, spin-polarised, light settings) on 16 vCPUs, summing to 2.9 min.", "The learned potential PET-OMat, finite-difference Hessian to precondition DFT's relaxation (6 atoms): 11 s on 4 vCPUs (AMD EPYC).", "VASP, vdW-DF2 relaxation (6 atoms, 6×6×6 k-mesh, 2 steps): 67 s on 16 vCPUs (Intel Xeon).", "VASP, vdW-DF2 single point with band energies (6 atoms, 7×7×7 k-mesh, bands at 45 k-points): 54 s on 16 vCPUs (Intel Xeon).", "Together these used 80 vCPU-minutes."]}}